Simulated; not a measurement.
{"formula": "BaGa2Sb2O7", "space_group": "R32", "property": "lattice thermal conductivity", "of": {"temperature_K": 600}, "method": {"name": "the phonons' Boltzmann equation with three-phonon, four-phonon and isotope scattering, and wave-like tunnelling between branches, on forces from r²SCAN", "program": "The DFT code, phono3py 4.13 and FourPhonon 1.3, with our own scripts for the force constants", "known_error": "In our tests near 300 K, some in PBEsol, crystals that were too anharmonic for this method or had imaginary modes came out at 0.3 to 4 times the measured value."}, "notes": ["The crystal is taken as perfectly ordered, and any mixing of its elements on one kind of site, as in a solid solution, would usually lower the conductivity, and greatly if their masses differ widely.", "An element's sites are numbered in the order in which the structure lists them.", "Wavevectors q are in the reciprocal axes of the conventional cell.", "The values leave out spin–orbit coupling.", "The remaining notes are on the crystal's structure and ground state.", "The gap in r²SCAN is typically 20 to 30% too narrow, by our tests."], "caution": "Some of these results are doubtful; see the notes after them.", "values": {"conductivity_W_per_m_K": null}, "structure": {"cell": {"a": 5.519, "c": 24.686}, "sites": [["Ba", "3a", 0, 0, 0], ["Ga", "6c", 0, 0, 0.4275], ["Sb", "6c", 0, 0, 0.2226], ["O", "3b", 0, 0, 0.5], ["O", "18f", 0.0091, 0.6052, 0.9324]], "relaxed_in": "r²SCAN", "starting_structure": "a calculated one, made by putting other elements into a structure from the Materials Project or the Crystallography Open Database and relaxing it with the learned potential PET-OMat"}, "ground_state": {"method": "r²SCAN", "program": "dft", "energy_above_hull_meV_per_atom": 9, "magnetic_order": "none"}, "notes_on_the_results": {"notes": ["The conductivity isn't settled, since at 600 K the calculated widths of its phonons are on average 60.7% of their frequencies, counting none as over 100%, and we trust this perturbation theory only up to 8%. Without four-phonon scattering, whose calculated rates are unsure once they are so high, the mean width would be 17.0%. The fitted force constants give no imaginary phonon.", "The solution itself came to 0.57 W/(m K), as a mean over directions. That and the figures below may be far off, and count as no values. In our tests, crystals that were too anharmonic mostly came out at 0.4 to 0.9 times their measured conductivities, but CuI at 4 times. The force constants were fitted to the forces in 118 randomly displaced supercells, with Born charges found by perturbation theory with r²SCAN.", "By direction, the solution came to 0.60 W/(m K) in the plane of a and b, and 0.52 along c.", "The heat capacity is 2.13 MJ/(m³ K). In displacements as large as classical thermal motion's, the cubic forces are 25% of the harmonic ones. The strongest bonds set that figure, which says little of a loosely held atom. Over all the modes, most of which carry little heat, the phonons' widths are on average 60.7% of their frequencies, and would be 17.0% without four-phonon scattering. Four-phonon collisions make 49% of the scattering of those that carry the heat.", "Half of the heat is carried by phonons below 633 cm⁻¹, and nine tenths below 706, in a spectrum that reaches 920 and whose widest gap runs from 301 to 494. Half is carried by free paths of over 0.13 nm, in modes that hold 2.7% of the heat capacity. Half is carried by phonons that are faster than 1.8 km/s, and half by those that live longer than 0.09 ps. These medians follow whichever modes still carry the heat, so more scattering can raise them.", "By frequency, 49% of the heat is carried below 600 cm⁻¹, and from there, in steps of 100 cm⁻¹, the shares are 36 and 14%. By branch, counted from the lowest at each wavevector, the first 6 carry 1, 1, 1, 1, 1 and 2%, and the other 30 together 94%.", "These are the 8 modes with the largest shares of the heat on this mesh of 729 wavevectors, each with its number of equivalent wavevectors, its frequency, speed and lifetime, and their joint share: branch 33 at q = (0, 1/9, 2/3), ×6, 675 cm⁻¹, 7.0 km/s, 0.12 ps, 3.0%; branch 33 at q = (0, 1/9, 1/3), ×6, 700 cm⁻¹, 7.1 km/s, 0.09 ps, 2.5%; branch 33 at q = (1/9, 0, 2/3), ×6, 674 cm⁻¹, 6.9 km/s, 0.09 ps, 2.3%; branch 33 at q = (1/9, 0, 1/3), ×6, 700 cm⁻¹, 7.1 km/s, 0.08 ps, 2.0%; branch 33 at q = (1/9, 1/9, 1), ×12, 681 cm⁻¹, 4.1 km/s, 0.11 ps, 1.9%; branch 33 at q = (1/9, 1/9, 2/3), ×12, 696 cm⁻¹, 4.3 km/s, 0.08 ps, 1.6%; branch 33 at q = (1/9, 1/9, 1/3), ×12, 711 cm⁻¹, 3.1 km/s, 0.15 ps, 1.5%; branch 33 at q = (1/9, 1/9, 4/3), ×12, 672 cm⁻¹, 3.4 km/s, 0.11 ps, 1.3%. The modes nearest Γ also stand for the longer waves that the mesh misses, so their shares, and those of the lowest frequencies, depend on the mesh. The four-phonon rates are sampled at random, so the lifetime and share of a mode that is scattered mostly that way can be far off.", "It would be 28% higher without four-phonon scattering, the same with one isotope of each element, and the same by relaxation times. Tunnelling between modes gives 95% of it, or 0.55 W/(m K), which is left out of the shares of the heat above. In grains of 100 nm, whose walls scatter every phonon, it is 0.57 W/(m K), or 100% as much. That includes 0.55 W/(m K) of tunnelling, which was calculated again with the walls' scattering added to the modes' widths. Of the heat in those grains, tunnelling aside, half is carried below 633 cm⁻¹ and nine tenths below 706, and the lowest three branches carry 3%. With tunnelling, the conductivity within such a grain is 0.60 W/(m K) along a, 0.60 along b and 0.52 along c. Tunnelling isn't calculated again for the mean values without four-phonon scattering and with one isotope of each element, but is held at 0.55 W/(m K).", "By the fitted force constants, the lowest optical mode at Γ is 28 cm⁻¹, moving the atoms mostly perpendicular to c, with 70% of its kinetic energy on O (43% on O1 and 27% on O2), 17% on Sb and 12% on Ga; and the lowest mode of the waves that double the cell, at q = (0, 0, 3/2), is 25 cm⁻¹, moving the atoms mostly perpendicular to c, with 49% of its kinetic energy on Sb, 19% on Ba, 17% on O (16% on O2) and 14% on Ga. Under 40 cm⁻¹ the fit can be off by tens of cm⁻¹, and can hide a weak instability. A mode can be low because its atoms are heavy, so these shares needn't show which atom is held most loosely.", "At 600 K its phonons are strongly damped. Heat then also shifts their frequencies, which is left out, and can change the value by a third or more. The widths and the four-phonon share may be too high, and the conductivity too low, since the crystal has stiff bonds, with phonons up to 920 cm⁻¹, and where such bonds swing, as in a molecular ion, this method can overstate four-phonon scattering.", "A separate calculation of its harmonic spectrum, by frozen waves, found no imaginary mode at its own wavevectors."]}, "run_times": {"this_property": ["Drawing of randomly displaced supercells: 3 s on 4 vCPUs (AMD EPYC).", "r²SCAN single point, 70 runs: from 7 s (60 atoms, 4 k-points) to 15 s (60 atoms, 6 k-points) on 16 vCPUs (AMD EPYC), summing to 12 min.", "r²SCAN single point, 52 runs: from 11 s (48 atoms, 3 k-points) to 24 s (48 atoms, 6 k-points) on 4 vCPUs (AMD EPYC), summing to 16 min.", "r²SCAN DFPT permittivity and Born charges with their ground state (12 atoms, 49 k-points, further k-points of its own for the field's response): 12 s on 16 vCPUs (AMD EPYC).", "phono3py and FourPhonon, phonon Boltzmann transport with three-phonon scattering and randomly sampled four-phonon processes, after a fit of force constants to given forces (12 atoms, 729 three-phonon q-points): 4.0 min on 16 vCPUs (AMD EPYC).", "Together these used 5.4 vCPU-hours."]}}